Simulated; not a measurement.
{"fragment": "SiH3SiH2", "formula": "Si2H5", "covered_by": "Cl*, 6 in the cell, or 5.6 a nm²", "face": "Rh(211)", "about": "Part of a network of reactions for the thermal atomic layer deposition of Rh on itself. The slab was cut from the crystal at rev-vdW-DF2's lattice (a = 3.811 Å), and is 8.4 Å thick, with its lowest 50% of atoms held. It has (111) terraces three atoms wide, between (100) steps. In rev-vdW-DF2's tests of this slab with Cl, CO and an adatom, a finer k-mesh than the energies' moved an energy of adsorption by up to 0.02 eV (1.3%), a wider cell (where the site was the same) by 0.006 eV (0.4%), and more held layers by 0.03 eV (1.7%), where the percentages are of those energies' mean size. The clean slab has no moment in rev-vdW-DF2, but r²SCAN+rVV10 has a magnetic state that is 2 meV an atom lower, which isn't used.", "method": "Plane-wave PAW DFT in our DFT code. rev-vdW-DF2 made the structures and vibrations, from starts that learned potentials proposed, and r²SCAN+rVV10, optB88-vdW and RPBE are single points on those structures. optB88-vdW is close kin to rev-vdW-DF2, so their agreement shows little. RPBE has no dispersion, so it binds large fragments too weakly, to the slab and to each other. A star marks what is adsorbed. Energies are electronic, with no zero-point energy unless they say so. PET-MAD ran with D3 dispersion. The slab is Rh72, with its lowest 36 atoms held, in a cell of 1.07 nm² by 25 Å, with a dipole correction. Its k-mesh is 2×2 shifted for structures and 3×3 for energies, which are extrapolated from a Gaussian smearing of 0.2 eV. Each energy had a search for lower electronic states. rev-vdW-DF2's also tested for a magnet, and the other methods have spin only where it found one. In a bond or a structure the slab's atoms are marked (s) and the layer's (l), and z is from the slab's highest atom under the layer alone. Atoms count as bonded within 1.22 times the sum of their covalent radii plus 0.1 Å, and hollows of different stacking aren't told apart. Wavenumbers are with the slab held still, so by the reduced mass the stretch of a bond to one of its atoms is too low, by up to about half where that atom is much the lighter. The layer is held still too, so the stretch of a heavy atom's bond to one of its light atoms can be several times too low. The layer's copies are spectators, and whatever the equation names is added to them. Every structure has that same count, which stay whole on the slab but are arranged anew, and its energy is taken against the layer alone, as its own search arranged it, which needn't be the lowest way. What is added can squeeze the spectators into the rest of a small cell, which can cost more than on a wide face at this coverage. Only a metal atom that is added, bare or in a complex, may bond to spectators, and not if one of its ligands is their like. Any other bond to one counts as another species, and so as another step. Whether such a layer would form, or last at a process's temperature, isn't tested here.", "the_layer_alone_in_rev-vdW-DF2": {"copies_by_their_bonds": {"Cl to 3 Rh": 3, "Cl to 2 Rh": 3}}, "known_errors": ["Against 9 binding energies of H, O and small molecules on Ru, Rh and Ir, derived from measurements, the mean absolute error was 0.33 eV (29% of the mean size) in rev-vdW-DF2, 0.49 (43%) in r²SCAN+rVV10, 0.33 (29%) in optB88-vdW and 0.29 (25%) in RPBE. In rev-vdW-DF2, all of them were too strong. RPBE's error is mostly that of NH₃ and two alkanes, which it binds too weakly or not at all. In rev-vdW-DF2, 7 differences between them of over 0.2 eV (0.61 on average) were 25% off, and 100% had the right sign. So rev-vdW-DF2 missed our pass mark (0.2 eV and 25%, with differences under 50% off and 85% right in sign). Trends between faces are barely tested. No measured case had a halogen, a precursor or a large ligand, or was on Mo or a compound.", "That check is of clean faces. Among spectators only two values were checked, water's binding among O on Ru and CO's barrier to burning among O on Rh (with 0.44 of a layer, against the measured 0.5), and the mean absolute error was 0.18 eV (20% of the mean size) in rev-vdW-DF2, 0.33 (37%) in r²SCAN+rVV10, 0.18 (21%) in optB88-vdW and 0.27 (30%) in RPBE. These are too few for a pass.", "A lower arrangement may exist. A fragment that is no step's reactant has seldom had such a start.", "Of 161 random states and tops on covered faces, a search twice as long from another seed found one lower by over 0.1 eV for 29 (18%), by 1.12 eV at most, and only a higher one for 25. It found one for 1 of the 2 that had none.", "In 14 random cases with no spin in the narrower cells, VASP's r²SCAN+rVV10 gave the saddles' heights over their two ends within 0.008 eV of this program's on average (1.0% of their mean size), and 0.04 eV at worst."], "search": "The learned potential PET-MAD relaxed 56 starts, and then 32 changes to the lowest. One more had DFT's state on the clean face, held while the spectators settled. Some were set aside, as it broke up (34 starts); it bonded to a spectator (14 starts); a spectator rose out of contact with the slab (4 starts). Another learned potential relaxed the lowest again. DFT relaxed 6 of the proposed structures.", "reaction": "2 SiH4(g) → SiH3SiH2* + 1.5 H2(g)", "its_energy_eV": {"covered": {"rev-vdW-DF2": -1.86, "r²SCAN+rVV10": -2.27, "optB88-vdW": -1.6, "RPBE": -0.42, "range": "1.85 eV, 120% of their mean size (0.67 eV without RPBE)", "signs": "agree"}, "clean": {"rev-vdW-DF2": -2.64, "r²SCAN+rVV10": -2.99, "optB88-vdW": -2.47, "RPBE": -1.89}}, "rise_from_the_clean_face_eV": {"rev-vdW-DF2": 0.78, "r²SCAN+rVV10": 0.71, "optB88-vdW": 0.87, "RPBE": 1.47, "range": "0.76 eV, 79% of their mean size (0.16 eV without RPBE)", "signs": "agree"}, "in_rev-vdW-DF2": {"bonded": "Si to 3 Rh; H to 1 Rh; Si to 1 Rh; H to 2 Rh", "bonded_on_the_clean_face": "Si to 3 Rh; H to 1 Rh (×2)", "bonds_to_the_slab_Å": {"Si1–Rh(s)": [2.36, 2.36, 2.49], "H2–Rh(s)": [1.66], "Si4–Rh(s)": [2.33], "H6–Rh(s)": [1.72, 1.87]}, "own_bonds_Å": {"Si1–H2": 1.78, "Si1–H3": 1.5, "Si1–Si4": 2.42, "Si4–H5": 1.49, "Si4–H7": 1.49}, "bader_charge_e": 0.79, "bader_charges_e": {"Si1": 1.4, "H2": -0.29, "H3": -0.58, "Si4": 1.69, "H5": -0.62, "H6": -0.17, "H7": -0.63}, "work_function_eV": {"the_layer_alone": 5.68, "with_it": 5.26}, "wavenumbers_cm-1": "70 98 164 197 251 315 375 432 447 473 493 517 596 694 837 907 1377 1668 2094 2140 2170", "to_the_nearest_spectators_Å": ["H2–Cl(l) 2.99", "H6–Cl(l) 3.04", "Si4–Cl(l) 3.70"], "structure_Å": "Si1 0.00 0.00 1.44; H2 1.73 -0.38 1.67; H3 -0.56 -0.97 2.43; Si4 -0.02 2.24 2.33; H5 1.25 2.73 2.95; H6 -0.48 3.48 0.87; H7 -1.19 2.65 3.16; Rh(s) -0.50 -0.59 -0.79; Rh(s) -0.10 2.04 0.01; Rh(s) 1.96 0.22 0.14; Rh(s) -2.12 3.81 0.03; Cl(l) 2.65 -3.18 1.23; Cl(l) -2.62 5.49 1.67; Cl(l) -3.54 2.00 1.25"}, "doubts": ["Some of these results are doubtful; see the notes after them."], "notes_on_the_results": {"doubts": ["SiH3SiH2* is 0.14 eV higher in rev-vdW-DF2 in the lowest pose found with no bond past the usual limit.", "In rev-vdW-DF2 2 of 6 starts of SiH3SiH2* didn't stay as they were. The lowest of those became SiH3SiH* + H*, 0.10 eV above the given state, which may be short-lived.", "In rev-vdW-DF2 3 of 4 starts of SiH3SiH2* on the clean face didn't stay as they were. The lowest of those became SiHSiH* + 3 H*, 4.00 eV below the given state, which may be short-lived."]}, "run_times": ["a search for a fragment's layers with the learned potential PET-MAD (90 atoms): 3,252 s on 16 vCPUs (AMD EPYC).", "anneals by molecular dynamics, and relaxations with a learned potential, and not DFT (78 atoms): 102 s on one shared H100.", "relaxations with a learned potential, and not DFT, 2 runs (78 to 85 atoms): 1 to 2 s each on one shared H100.", "rev-vdW-DF2 relaxation of a slab in our DFT code, 11 runs (78 to 85 atoms): 85 to 358 s each on 16 vCPUs (AMD EPYC, Intel Xeon).", "rev-vdW-DF2 single point on a slab in our DFT code, with a search for lower electronic states, 3 runs (78 to 85 atoms): 26 to 761 s each on 16 vCPUs (AMD EPYC, Intel Xeon).", "a search for a fragment's poses with the learned potential PET-MAD (79 atoms): 228 s on 16 vCPUs (AMD EPYC).", "a search for a fragment's poses among spectators with the learned potential PET-MAD (85 atoms): 613 s on 16 vCPUs (AMD EPYC).", "a search for spectators' places around a held fragment with the learned potential PET-MAD (85 atoms): 164 s on 16 vCPUs (Intel Xeon).", "r²SCAN+rVV10 single point on a slab in our DFT code, with a search for lower electronic states, 2 runs (78 to 85 atoms): 181 to 249 s each on 16 vCPUs (AMD EPYC).", "optB88-vdW single point on a slab in our DFT code, with a search for lower electronic states, 2 runs (78 to 85 atoms): 74 to 100 s each on 16 vCPUs (AMD EPYC, Intel Xeon).", "RPBE single point on a slab in our DFT code, with a search for lower electronic states, 2 runs (78 to 85 atoms): 35 to 60 s each on 16 vCPUs (AMD EPYC).", "rev-vdW-DF2 force constants of an adsorbate by finite differences in our DFT code, 2 runs (85 atoms): 320 to 1,302 s each on 16 vCPUs (AMD EPYC, Intel Xeon)."]}